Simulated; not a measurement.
{"formula": "VRh5", "space_group": "Cmmm", "property": "optical response and colour of a metal", "method": {"name": "r²SCAN", "program": "dft", "known_error": "In our tests on 21 metals, its reflectance near 633 nm missed the measured one by 4 percentage points in the median, but by 19 to 28 in copper, TiN and AuAl₂, and in an earlier test by 38 in VN."}, "notes": ["The spectrum is that of independent particles, without local fields or spin–orbit coupling. The free electrons' damping isn't calculated, but taken as 0.1 eV. The transitions between bands are smeared by 0.1 eV, and their lifetimes, which would smooth peaks and dips, are left out.", "A reflectance is a flat surface's at normal incidence, and the colour is that of its mirror reflection in daylight. They and ε are means over polarisations. The film is free-standing and has that mean ε, and the sunlight is AM1.5G. The sphere is far smaller than the wavelength, and a value for a range is a mean over photon energy.", "The lowest plasmon is taken as the first energy at which ε₁ rises through zero with an ε₂ under 2, or under 5 if that zero is sharp. The strongest peak of energy loss can lie far higher. Over 8 eV ε₁ often grazes zero, so the plasmon can be many eV wide, and another zero could have counted. Its energy hasn't been tested against measurement."], "values": {"unscreened_plasma_energy_of_free_electrons_eV": 5.59, "least_unscreened_plasma_energy_over_polarisations_eV": 4.71, "polarisation_of_plasmon_and_onset": "along c", "lowest_plasmon_eV": 9.28, "interband_onset_eV": null, "reflectance_percent": {"450 nm": 76, "550 nm": 77, "633 nm": 77, "650 nm": 77}, "permittivity_at_633_nm": {"ε1": -29, "ε2": 48}, "interband_ε2": {"0.5 eV": 172, "0.75 eV": 127, "1 eV": 95, "1.25 eV": 85, "1.5 eV": 70, "2 eV": 46, "3 eV": 20, "5 eV": 4.8}, "plasmonic_quality_−ε1/ε2_at_633_nm": 0.6, "colour_CIELAB": {"L*": 90, "a*": 0, "b*": 0, "C*": 0}, "sunlight_absorbed_by_an_opaque_piece_percent": 22, "daylight_through_a_10_nm_film_percent": 7, "width_of_hyperbolic_range_eV": 0.0, "absorption_of_a_small_sphere_in_water_um2_per_um3": {"400 to 700 nm": 5.9, "700 to 1350 nm": 1.7}, "mean_interband_ε2_from_800_to_2500_nm": 104}, "structure": {"cell": {"a": 3.786, "b": 11.286, "c": 3.803}, "sites": [["V", "2a", 0, 0, 0], ["Rh", "2c", 0.5, 0, 0.5], ["Rh", "4i", 0, 0.3395, 0], ["Rh", "4j", 0, 0.1642, 0.5]], "relaxed_in": "r²SCAN", "starting_structure": "a calculated one from the Open Quantum Materials Database"}, "ground_state": {"method": "r²SCAN", "program": "dft", "energy_above_hull_meV_per_atom": 0, "magnetic_order": "none"}, "notes_on_the_results": {"notes": ["The free electrons' plasma energy is 5.59 eV (5.8 along a, 4.7 along b and 6.2 along c). The plasmon is given for light polarised along c, where the crystal conducts best. With the transitions between bands, the lowest plasmon lies at 9.28 eV, where that polarisation's ε₁ rises through zero and ε₂, with the free electrons' part, is 1.2.", "For light polarised along c, the ε₂ of the transitions between bands is already over 1 at 0.3 eV, the lowest energy that is looked at, so no onset is given. A clear window, in which it stays under 1 just above the plasmon, is looked for only where the plasmon lies under 5 eV.", "The absorption of a small sphere of it in water has no strong, clear peak between 0.5 and 5 eV, but rises to 69 μm² per μm³ by 5 eV. The sphere's plasmon needs ε₁ near −3.5 and a small ε₂.", "From 0.52 eV to 0.65 eV, ε₁ is negative for one polarisation and positive for another. But to count as hyperbolic it has to be larger in size than ε₂ in both, and no such range is 0.05 eV wide. Within that stretch it comes nearest at 0.57 eV, where ε is −81 + 169i along a, 4.5 + 183i along b and −95 + 163i along c."]}, "run_times": {"this_property": ["r²SCAN single point with independent-particle optics (6 atoms, 756 k-points, 378-point k-mesh for the optics, 108 bands, k·p interpolation between the k-points): 2.0 min on 4 vCPUs (AMD EPYC)."]}}